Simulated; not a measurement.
{"formula": "Ca2LaRuO6", "space_group": "Pc", "property": "surface energy and band edges", "of": {"face": "(0 1 1)", "terminations": ["2 Ca, with O at 0.75 Å and Ca at 0.91 Å beneath it as cut", "O, with La at 0.19 Å beneath it as cut"]}, "method": {"name": "r²SCAN on a slab", "program": "dft"}, "notes": ["The cut breaks 17.9 Ca–O (2.25 to 2.95 Å) and 7.2 La–O (2.41 to 2.92 Å) bonds per nm², for the two new faces together.", "The slab's two sides differ, so its energy and stress are their means, and any pair of numbers is in the order of the terminations.", "The slab is bare and stoichiometric. A learned potential (PET-OMat) chose its cut.", "The remaining notes are on the crystal's structure and ground state.", "r²SCAN can choose the wrong magnetic order, or give one to a crystal that really has none."], "caution": "Some of these results are doubtful; see the notes after them.", "structure": {"cell": {"a": 5.603, "b": 5.854, "c": 9.805, "beta": 124.66}, "sites": [["Ca", "2a", 0, 0.1905, 0], ["Ca", "2a", 0.2649, 0.2467, 0.7475], ["La", "2a", 0.5256, 0.305, 0.4938], ["Ru", "2a", 0.7631, 0.2497, 0.2453], ["O", "2a", 0.0978, 0.2018, 0.4751], ["O", "2a", 0.423, 0.2932, 0.0181], ["O", "2a", 0.5323, 0.0679, 0.2967], ["O", "2a", 0.6549, 0.4703, 0.8099], ["O", "2a", 0.8767, 0.0264, 0.6816], ["O", "2a", 0.9968, 0.4298, 0.1947]], "relaxed_in": "r²SCAN", "starting_structure": "a calculated one from the Materials Project", "slab": {"atoms": 200, "thickness_A": 23.7, "surface_cell": {"a": 9.97, "b": 11.21, "gamma": 90.2}}}, "values": {"mean_surface_energy_J_per_m2": null, "ionisation_energy_eV": null, "electron_affinity_eV": null}, "ground_state": {"method": "r²SCAN", "program": "dft", "energy_above_hull_meV_per_atom": 0, "magnetic_order": "antiferromagnetic"}, "notes_on_the_results": {"notes": ["As cut, the slab has an electric field inside, from a polar cut or from charge that passes between its sides, and it wasn't relaxed. Another termination of this face needn't have one. Such a field tilts a slab's levels, and makes its energy depend on its thickness. So its figures are unreliable, and none is given as a value.", "The remaining notes are on the crystal's structure and ground state.", "Without a U, the gap in r²SCAN of a compound with moments on an open d shell can be several times too narrow.", "The ground state leaves out spin–orbit coupling, which is strong on Ru, and can change or remove the moments, and with them the order and any gap."], "on_the_method": {"known_error": "None applies, since it gives no value."}}, "run_times": {"this_property": ["The learned potential PET-OMat, first guess at the structure, which DFT may not use (40 atoms): 10 s on 4 vCPUs (Intel Xeon).", "The learned potential PET-OMat, screening and relaxations of candidate slabs, 6 runs: from 12 s (at most 96 atoms) to 12 min (at most 200 atoms, 9 faces) on 16 vCPUs (AMD EPYC), summing to 26 min.", "r²SCAN relaxation in a fixed cell, 4 runs (4 k-points, spin-polarised, cell with vacuum): from 94 s (80 atoms, 6 steps) to 3.0 min (120 atoms, 7 steps) on 16 vCPUs (AMD EPYC), summing to 9.8 min.", "r²SCAN single point, 18 runs (spin-polarised): from 17 s (40 atoms, 3×3×3 k-mesh) to 15 min (200 atoms, 6 k-points, cell with vacuum) on 16 vCPUs, summing to 78 min.", "r²SCAN single point, 5 runs (spin-polarised, cell with vacuum): from 8.8 min (120 atoms, 49 k-points) to 36 min (200 atoms, 30 k-points) on 32 vCPUs, summing to 96 min.", "r²SCAN single point with band energies, 3 runs (spin-polarised): from 18 s (40 atoms, 16 k-points, bands at 1 k-point) to 7.8 min (120 atoms, 9 k-points, bands at 14 k-points, cell with vacuum) on 16 vCPUs (AMD EPYC), summing to 14 min.", "HSE06 single point with band energies (40 atoms, 16 k-points, bands at 3 k-points, spin-polarised): 76 s on 32 vCPUs (AMD EPYC).", "HSE06 single point, 2 runs (80 atoms, 4 k-points, spin-polarised, cell with vacuum): 5.7 to 6.3 min each on 16 vCPUs (AMD EPYC).", "Together these used 89 vCPU-hours.", "These runs were for 7 cuts of its faces together."]}}